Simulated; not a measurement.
{"formula": "KBr", "space_group": "Fm-3m", "property": "the gap and the moments in a hybrid functional", "method": {"name": "a hybrid functional, starting from the crystal as relaxed in r²SCAN+rVV10", "program": "dft", "settings": {"hybrid": "r2SCANh"}, "run_in": "r²SCANh", "as_run": ["The DFT code calculated the crystal as relaxed in r²SCAN+rVV10, with no atom moved, in r²SCANh, which has 10% exact exchange at every range, with the rest of exchange and correlation from r²SCAN."], "in_general": "Bands and any moments are made self-consistent in the hybrid from the ground state's magnetic order, with atoms held and without spin–orbit coupling. The less a crystal screens, the more exact exchange it needs. In our tests against 125 nonmagnetic solids' measured gaps, HSE06 was mostly nearer where PBE0 gave under 5 eV, which averaged 0.5 too wide. PBE0 was nearer above. Beyond 6.5 eV both fell short. The DFT code gives the levels and the moments, and our own scripts find the band edges among them."}, "notes": ["The DFT code calculated the crystal as relaxed in r²SCAN+rVV10, with no atom moved, in r²SCANh, which has 10% exact exchange at every range, with the rest of exchange and correlation from r²SCAN."], "structure": {"cell": {"a": 6.54}, "sites": [["K", "4a", 0, 0, 0], ["Br", "4b", 0.5, 0.5, 0.5]], "relaxed_in": "r²SCAN+rVV10", "starting_structure": "a measured one from the Crystallography Open Database"}, "values": {"band_gap_by_r²SCANh_in_eV": 5.78}, "notes_on_the_results": {"notes": ["Band gap (r²SCANh): 5.78 eV, direct, at Γ. r²SCAN+rVV10's own gap is 5.05 eV, and direct."]}, "run_times": {"this_calculation": ["r²SCANh single point (2 atoms, 4×4×4 k-mesh): 6 s on 16 vCPUs (Intel Xeon)."]}}